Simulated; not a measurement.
{"formula": "Ta4MoC4", "space_group": "I4/m", "property": "relaxed structure and formation energy", "method": {"name": "r²SCAN", "program": "dft", "known_error": "On alloys and other crystals with few anions or none in our tests, it missed measured formation enthalpies by 0.05 eV per atom and volumes by 1.5% on average. Its competing phases and elements may have used any of our builds. Put on one zero, their energies agreed within 0.13 meV per atom in nine of ten, but about one magnetic run in fifty ended in another state."}, "notes": ["A learned potential took the relaxation's first steps, and DFT finished it. No distortion of lower symmetry was looked for, except any that an order of spins or orbitals brings, so the crystal may be unstable against one.", "The values with spin–orbit coupling rest on a further run, with no atom moved. All the others leave it out.", "The hull is built from a list of measured and predicted phases of these elements, in the same method. Most of those were relaxed by a learned potential and then loosely by DFT, which in a few left the potential's cell as it was.", "In our tests the cohesive energies of 22 transition metals missed by 0.4 eV per atom on average, and a compound carries its elements' errors in proportion.", "The states at the Fermi level are averaged over about 0.1 eV.", "The formation energy is relative to bcc Ta, bcc Mo and graphite.", "Our list of phases has no other structure of this formula, so none was compared."], "values": {"formation_energy_eV_per_atom": -0.624, "energy_above_hull_meV_per_atom": 0, "cohesive_energy_eV_per_atom": 8.17, "band_gap_eV": 0.0, "states_at_fermi_level_per_eV_per_atom": 0.24, "unenhanced_sommerfeld_coefficient_mJ_per_K2_per_mol_of_atoms": 0.56, "density_g_per_cm3": 13.46, "volume_Å3_per_atom": 11.9, "magnetic_order": "none", "formation_energy_with_spin_orbit_eV_per_atom": -0.62, "band_gap_with_spin_orbit_eV": 0.0, "states_at_fermi_level_with_spin_orbit_per_eV_per_atom": 0.23, "dimensions_of_bonding": 3, "is_polar": false, "nearest_neighbours_Å": {"Ta–C": 2.13, "Mo–C": 2.19}, "neighbours": {"Ta": "5 C at 2.13 to 2.23 Å, 3 Mo (1 at 3.04 and 2 at 3.16 Å) and 9 Ta at 3.07 to 3.18 Å", "Mo": "4 C at 2.19 Å and 12 Ta (4 at 3.04 and 8 at 3.16 Å)", "C": "5 Ta at 2.13 to 2.23 Å and 1 Mo at 2.19 Å"}, "lowest_mixture_of_other_formulas": [{"formula": "Ta6C5", "space_group": "P3_112", "share_of_atoms": 0.611, "formation_energy_eV_per_atom": -0.718, "structure_is_by_analogy": true}, {"formula": "TaC", "space_group": "Fm-3m", "share_of_atoms": 0.222, "formation_energy_eV_per_atom": -0.688, "structure_is_from": "the Materials Project"}, {"formula": "Mo2C", "space_group": "Pbcn", "share_of_atoms": 0.167, "formation_energy_eV_per_atom": -0.132, "structure_is_from": "the Materials Project"}], "energy_above_that_mixture_meV_per_atom": -10}, "structure": {"cell": {"a": 6.94, "c": 4.446}, "sites": [["Ta", "8h", 0.1938, 0.3929, 0], ["Mo", "2a", 0, 0, 0], ["C", "8h", 0.0986, 0.6996, 0]], "relaxed_in": "r²SCAN", "before_relaxation": {"source": "a calculated one from the Alexandria database", "space_group": "I4/m", "cell": {"a": 6.975, "c": 4.465}, "sites": [["Ta", "8h", 0.1934, 0.3926, 0], ["Mo", "2a", 0, 0, 0], ["C", "8h", 0.0988, 0.6998, 0]]}}, "notes_on_the_results": {"notes": ["Through its 5 C, Ta shares edges with 7 Ta and 1 Mo, and corners with 6 Ta (Ta–C–Ta 93 to 178°) and 3 Mo. Through its 4 C, Mo shares edges with 4 Ta, and corners with 12 Ta.", "The relaxed crystal is itself among the listed phases, one from Alexandria.", "No lower state came from starting with parallel or opposed spins.", "Its electrons could fill whole bands, but these overlap the next by at least 1.61 eV."]}, "run_times": {"relaxation_and_ground_state": ["The learned potential PET-MAD, first guess at the structure, which DFT may not use (9 atoms): 12 s on 4 vCPUs (Intel Xeon).", "r²SCAN single point, 7 runs (9 atoms): from 6 s (320 k-points, spin-polarised, light settings) to 12 s (320 k-points, light settings) on 4 vCPUs, summing to 61 s.", "r²SCAN single point, 3 runs (18 atoms, spin-polarised, light settings): from 5 s (160 k-points) to 14 s (180 k-points) on 16 vCPUs (AMD EPYC), summing to 27 s.", "r²SCAN relaxation (9 atoms, 360 k-points, 6 steps): 8 s on 4 vCPUs (AMD EPYC 9R45).", "r²SCAN single point with band energies (9 atoms, 384 k-points, bands at 282 k-points): 12 s on 4 vCPUs (AMD EPYC 9R45).", "r²SCAN single point with density of states (9 atoms, 7×7×7 k-mesh, 14×14×14 k-mesh for the density of states): 10 s on 4 vCPUs (Intel Xeon Platinum 8488C).", "r²SCAN+SOC single point with density of states (9 atoms, 7×7×7 k-mesh, 14×14×14 k-mesh for the density of states): 18 s on 16 vCPUs (AMD EPYC).", "Together these used 19 vCPU-minutes."]}}